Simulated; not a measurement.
{"formula": "RbKLiAs", "space_group": "R3m", "property": "spin–orbit splittings at the band edges", "method": {"name": "r²SCAN with spin–orbit coupling", "program": "dft", "known_error": "In our tests on 11 semiconductors with no atom heavier than tellurium, r²SCAN's split-off energies were typically 5% under the measured ones (in Carrier and Wei, arXiv:cond-mat/0403409), while its gaps are usually too narrow, and its spin splittings have had only one test against measurement (Sakano et al., arXiv:1205.3005)."}, "notes": ["The bands, and so the gap, were made self-consistent with spin–orbit coupling, with no atom moved."], "caution": "The crystal's structure or ground state is in some doubt; see the notes after the results.", "structure": {"cell": {"a": 4.908, "c": 18.186}, "sites": [["Rb", "3a", 0, 0, 0], ["K", "3a", 0, 0, 0.2028], ["Li", "3a", 0, 0, 0.4451], ["As", "3a", 0, 0, 0.7782]], "relaxed_in": "r²SCAN+rVV10", "starting_structure": "a calculated one from the Alexandria database"}, "values": {"r²SCAN_gap_without_the_coupling_eV": 0.64, "r²SCAN_gap_with_the_coupling_eV": 0.57, "valence_top_at": "Γ", "conduction_bottom_at": "Γ", "valence_spin_splitting_meV": 0, "valence_spin_splitting_coefficient_α_eV_Å": "under 0.05", "conduction_spin_splitting_meV": 0, "conduction_spin_splitting_coefficient_α_eV_Å": 0.09}, "ground_state": {"method": "r²SCAN+rVV10", "program": "dft", "energy_above_hull_meV_per_atom": 83, "magnetic_order": "none"}, "notes_on_the_results": {"notes": ["Without the coupling, neither edge is a threefold level that lies clear of the other bands, so no split-off energy is given.", "Spins at the valence edge: the band's two branches lie within 1 meV of each other. Near Γ they have no splitting that is linear in k, or one with a coefficient under 0.05 eV Å.", "Spins at the conduction edge: the band's two branches lie within 1 meV of each other. Near Γ they part by 2αk, with a linear coefficient α of 0.09 eV Å across [0 0 1] and next to nothing along it. The spins circle round the point at right angles to k, in Rashba's pattern. Their component along any one axis makes up at most 50% of their squared length, with each direction of k weighted by its splitting squared. Rashba's pattern makes up 100% of the spins' squared length, with the same weights.", "The remaining notes are on the crystal's structure and ground state.", "The crystal's relaxation moved far from the starting structure.", "At its size, the gap in r²SCAN+rVV10 is typically 20 to 40% too narrow, by our tests, and can be under half the real one."]}, "run_times": {"this_property": ["r²SCAN single point, 2 runs (4 atoms): 4 s (108 k-points) and 8 s (320 k-points) on 4 vCPUs (Intel Xeon).", "r²SCAN single point with band energies, 2 runs (4 atoms, 196 k-points): 9 s (bands at 3 k-points) and 17 s (bands at 151 k-points) on 4 vCPUs (Intel Xeon).", "r²SCAN+SOC single point with band energies (4 atoms, 196 k-points, with a search for the band edges over many further k-points): 13 s on 16 vCPUs (Intel Xeon).", "Together these used 6.0 vCPU-minutes."]}}